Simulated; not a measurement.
{"formula": "CdZnS2", "space_group": "Pmc2_1", "property": "effective masses", "method": {"name": "r²SCAN without spin–orbit coupling or phonons, as the bare bands' conductivity masses, averaged over each edge's carriers at 300 K", "program": "The DFT code and BoltzTraP2 26.3.1", "known_error": "In our tests against HSE06 with spin–orbit coupling, r²SCAN's mean masses were 8% off for the electrons of 12 semiconductors and 13% off for the holes of nine, which were mostly too light."}, "notes": ["A carrier's mass is the harmonic mean over directions.", "The distance to the next band is the least at one k-point, among the states within 0.1 eV of the edge.", "The remaining notes are on the crystal's structure and ground state.", "The gap in r²SCAN is typically 20 to 30% too narrow, by our tests."], "values": {"electron_mass_mₑ": 0.19, "electron_masses_by_direction_mₑ": {"along c": 0.18, "along b": 0.19, "along a": 0.19}, "electron_density_of_states_mass_mₑ": 0.18, "effective_density_of_conduction_states_at_300_K_per_cm3": 1.9e+18, "conduction_bottom_at": "Γ", "distance_to_the_next_conduction_band_eV": 1.23, "hole_mass_mₑ": 0.94, "hole_masses_by_direction_mₑ": {"along a": 0.51, "along b": 1.5, "along c": 1.8}, "hole_density_of_states_mass_mₑ": 1.1, "effective_density_of_valence_states_at_300_K_per_cm3": 3e+19, "valence_top_at": "Γ", "distance_to_the_next_valence_band_eV": 0.0}, "structure": {"cell": {"a": 3.951, "b": 6.937, "c": 6.517}, "sites": [["Cd", "2a", 0, 0.1717, 0], ["Zn", "2b", 0.5, 0.3381, 0.4962], ["S", "2a", 0, 0.1804, 0.3904], ["S", "2b", 0.5, 0.3532, 0.8548]], "relaxed_in": "r²SCAN", "starting_structure": "a calculated one from the Alexandria database"}, "ground_state": {"method": "r²SCAN", "program": "dft", "energy_above_hull_meV_per_atom": 13, "magnetic_order": "none"}, "run_times": {"this_property": ["r²SCAN single point with band energies, 4 runs (8 atoms, 54 k-points): from 9 s (bands at 63 k-points) to 33 s (bands at 156 k-points) on 4 vCPUs, summing to 70 s.", "r²SCAN single point with band energies, 2 runs (8 atoms, 54 k-points, bands at 320 k-points): 10 s each on 16 vCPUs (AMD EPYC).", "BoltzTraP2, band interpolation and Boltzmann transport (8 atoms, 4 bands, 414 irreducible k-points): 11 s on 4 vCPUs (AMD EPYC).", "Together these used 11 vCPU-minutes."]}}